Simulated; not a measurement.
{"formula": "Na2TiSi4O11·2H2O", "space_group": "P2_1/c", "property": "effective masses", "method": {"name": "r²SCAN without spin–orbit coupling or phonons, as the bare bands' conductivity masses, averaged over each edge's carriers at 300 K", "program": "The DFT code and BoltzTraP2 26.3.1"}, "notes": ["A carrier's mass is the harmonic mean over directions.", "The distance to the next band is the least at one k-point, among the states within 0.1 eV of the edge.", "A density-of-states mass gives the effective density of states at 300 K, and can lie under the conductivity mass where a band isn't parabolic.", "Values are capped at 50 mₑ. A heavier mass is only rough, and the interpolation's noise can make it far too light.", "Coordinates of k are in the reciprocal axes of the conventional cell.", "The remaining notes are on the crystal's structure and ground state.", "In a wide-gap oxide of Ti, V, Nb, Ta, Mo or W, the gap in r²SCAN is typically 0 to 15% below the measured edge of absorption, by our tests."], "caution": "Some of these results are doubtful; see the notes after them.", "structure": {"cell": {"a": 8.987, "b": 8.716, "c": 7.386, "beta": 113.07}, "sites": [["Na", "4e", 0.1956, 0.1904, 0.7138], ["Ti", "2a", 0, 0, 0], ["H", "4e", 0.3352, 0.1141, 0.1013], ["H", "4e", 0.4808, 0.2077, 0.0894], ["Si", "4e", 0.1604, 0.659, 0.1991], ["Si", "4e", 0.3144, 0.5582, 0.909], ["O", "2d", 0.5, 0, 0.5], ["O", "4e", 0.0226, 0.7224, 0.567], ["O", "4e", 0.1021, 0.5352, 0.318], ["O", "4e", 0.2106, 0.0383, 0.2159], ["O", "4e", 0.2368, 0.5504, 0.0742], ["O", "4e", 0.3143, 0.7396, 0.8501], ["O", "4e", 0.3636, 0.2021, 0.0399]], "relaxed_in": "r²SCAN", "starting_structure": "a measured one from the Crystallography Open Database"}, "values": {"electron_mass_mₑ": "over 50", "electron_masses_by_direction_mₑ": {"along b": "over 50", "along c": "over 50", "normal to the bc plane": "over 50"}, "electron_density_of_states_mass_mₑ": 28, "effective_density_of_conduction_states_at_300_K_per_cm3": 3.7e+21, "conduction_bottom_at": "zone-boundary point k = (0.5, 0.5, −0.5)", "distance_to_the_next_conduction_band_eV": 0.0, "hole_mass_mₑ": 13, "hole_masses_by_direction_mₑ": {"at 8° from c": 6.2, "along b": 27, "at 8° from the normal to the bc plane": 30}, "hole_density_of_states_mass_mₑ": 17, "effective_density_of_valence_states_at_300_K_per_cm3": 1.7e+21, "valence_top_at": "zone-boundary point k = (0, 0, 0.5)", "distance_to_the_next_valence_band_eV": 0.0}, "ground_state": {"method": "r²SCAN", "program": "dft", "energy_above_hull_meV_per_atom": 0, "magnetic_order": "none"}, "notes_on_the_results": {"notes": ["The conduction band comes within 0.02 eV of its bottom at the zone-boundary point k = (0, 0.5, 0.5) too.", "Electrons, whose edge lies at the zone-boundary point k = (0.5, 0.5, −0.5): 65 mₑ along b, 74 along c and 890 normal to the bc plane, with a harmonic mean of 100. Their band comes within 0.02 eV of that edge at the zone-boundary point k = (0, 0.5, 0.5), where the gap counts as direct. Their density-of-states mass, with all bands and valleys, is 28.0 mₑ. Two bands meet at the edge, to within 5 meV.", "The valence band comes within 0.02 eV of its top at the zone-boundary point k = (0, 0.5, 0.5) too.", "Two bands meet at the valence top, to within 5 meV."], "on_the_method": {"known_error": "We have no test on bands as narrow as its electrons' and holes', whose masses depend strongly on the functional, and whose real carriers often hop as small polarons."}}, "run_times": {"this_property": ["r²SCAN single point with band energies, 6 runs (48 atoms, 20 k-points): from 8 s (bands at 1 k-point) to 1.7 min (bands at 320 k-points) on 16 vCPUs, summing to 3.8 min.", "BoltzTraP2, band interpolation and Boltzmann transport (48 atoms, 14 bands, 299 irreducible k-points): 5 s on 4 vCPUs (Intel Xeon).", "Together these used 61 vCPU-minutes."]}}